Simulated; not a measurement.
{"property": "binding energies and charge levels of a defect pair", "host": "wurtzite AlN", "formula": "AlN", "space_group": "P6_3mc", "defect": "Ca on a site of Al next to a vacancy of Al", "symbol": "Ca_Al–v_Al", "method": "The defects' values and the gaps are calculated by DFT, and not measured. The main ones are the hybrid HSE06's, with PBE0's and r²SCAN's beside them where those were obtained. The program is the DFT code (and for some runs version 0.2.0), a plane-wave PAW code, at 420 eV, with one mean-value k-point in each supercell. In every functional the cell is held at r²SCAN's lattice, and the host's sites and the distances between them are r²SCAN's. At each charge r²SCAN relaxed many starts in the small cell (sites, bonds made or broken, spins and random moves), and the best of those in the main cell. HSE06 then relaxed the best few at the charges that might be stable, with further starts where a carrier might settle on one atom. PBE0, whose gap is wider, relaxed HSE06's lowest states again. Charged cells have Kumagai and Oba's correction (Phys. Rev. B 89, 195205), by our own code, with the static permittivity. Band edges are the perfect crystal's in the same functional, a hybrid's from a coarse mesh plus r²SCAN's change to a fine one, and they aren't shifted to the measured gap. As a check of the size, r²SCAN's lowest structures were relaxed again in the large cell. There is no spin–orbit coupling, dispersion term or vibrational energy. Each run's spin is collinear and fixed. Open shells with no net spin were tried only on dangling bonds in a covalent crystal, or where some moments had turned over by themselves. Holes on separate anions were mostly tried only with parallel spins, so their net spin is undecided.", "known_error": "Against 60 measured levels of pairs, most of them in Si and none a deep one in an oxide, this method's HSE06 missed by 0.09 eV on average and by at most 0.42, so close levels or spins may be in the wrong order, and 14 of the 60 came out metastable or at or beyond a band's edge. Against 18 measured binding energies HSE06 missed by 0.21 eV on average and by at most 0.74, nearly always binding too strongly. Other functionals' values weren't checked against measurements. Levels in wide-gap oxides and nitrides are probably less sure, since they move with the share of exact exchange. The large cell moved about 95% of r²SCAN's levels and bindings by 0.09 eV or less, though it tends to move a layered host's further. Searching 61 defects again, with three times the random moves, found a lower state in HSE06 for 5 of them, by 0.2 to 0.5 eV, and at 7 of 183 stable charges.", "definitions": "The two parts are nearest neighbours of their kinds of site, and an interstitial lies beside its partner or on an atom beside it. A binding energy is the separate parts' energy less the pair's, so it's positive where they attract. At a fixed charge the parts share it in the cheapest way that their counted states allow, which may leave a hole (h⁺) or an electron (e⁻) to the crystal. At a given Fermi level each has its own stable charge, and electrons come and go at that level. A neutral defect is the lowest of its neutral state and its charged ones with their carriers given to the crystal, at the band's edge or self-trapped. Each charge has the lowest sites, shape and spin that were found for it, so a level may join states on unlike sites. Levels are thermodynamic. Stable charges, structures and unlabelled values are HSE06's. A level at or just beyond an edge is of a localised state, and may lie inside the real gap, above all where HSE06's is too narrow. Another functional's values are for the same charges, from its own valence band, and may lie outside its own gap. They're left out where no such state was obtained in it, or its lowest isn't counted. A state isn't counted if a carrier has over 30% of its weight spread on the far half of the atoms, so shallow, hydrogen-like levels are missing, and such a donor or acceptor shows as charged across the gap. Nor is one in which the host breaks down at an extreme charge, by joining its anions with more holes than the parts bring or by further atoms leaving their sites, though most that have a milder charge's shape do count, as do most pairs with v_O at +2. Such states weren't searched in full. A state's energy is its cell's less the perfect cell's, with its electrons exchanged at the valence band's top and no reservoir for its atoms. Its nearest atoms are in Å from its middle. An atom's moment is the spin in its share of the cell, which can be a neighbour's dangling bond's. A small v is a vacancy.", "notes_with_values_in_HSE06_unless_they_name_another_method": ["Some of these results are doubtful; see the notes after them."], "band_gap_eV": {"HSE06": 5.6, "PBE0": 6.32, "r2SCAN": 4.88}, "binding_energies": {"at_fixed_charge": [{"reaction": "Ca_Al(+1) + v_Al(+1) → Ca_Al–v_Al(+2)", "binding_eV": {"HSE06": 2.07, "PBE0": 2.06, "r2SCAN": 1.48, "r2SCAN_in_the_large_cell": 1.39}}, {"reaction": "Ca_Al(0) + v_Al(+1) → Ca_Al–v_Al(+1)", "binding_eV": {"HSE06": 1.84, "PBE0": 1.83, "r2SCAN": 1.39, "r2SCAN_in_the_large_cell": 1.32}}, {"reaction": "Ca_Al(0) + v_Al(0) → Ca_Al–v_Al(0)", "binding_eV": {"HSE06": 1.47, "PBE0": 1.49, "r2SCAN": 0.82, "r2SCAN_in_the_large_cell": 0.76}}, {"reaction": "Ca_Al(-1) + v_Al(0) → Ca_Al–v_Al(-1)", "binding_eV": {"HSE06": 0.42, "PBE0": 0.43, "r2SCAN": 0.14, "r2SCAN_in_the_large_cell": 0.14}}, {"reaction": "Ca_Al(-1) + v_Al(-1) → Ca_Al–v_Al(-2)", "binding_eV": {"HSE06": -0.07, "PBE0": -0.07, "r2SCAN": -0.1, "r2SCAN_in_the_large_cell": -0.09}}, {"reaction": "Ca_Al(-1) + v_Al(-2) → Ca_Al–v_Al(-3)", "binding_eV": {"HSE06": -0.34, "PBE0": -0.34, "r2SCAN": -0.34, "r2SCAN_in_the_large_cell": -0.29}}, {"reaction": "Ca_Al(-1) + v_Al(-3) → Ca_Al–v_Al(-4)", "binding_eV": {"HSE06": -0.68, "PBE0": -0.68, "r2SCAN": -0.69, "r2SCAN_in_the_large_cell": -0.74}}], "by_fermi_level_in_HSE06": [{"fermi_level": "the valence band's top", "reaction": "Ca_Al(+1) + v_Al(+1) → Ca_Al–v_Al(+2)", "doubt": "Undecided, since in HSE06 it would move by +0.6 eV with the rearranged states that aren't counted.", "binding_eV": {"HSE06": 2.07}}, {"fermi_level": "mid-gap", "reaction": "Ca_Al(-1) + v_Al(-2) → Ca_Al–v_Al(-3)", "binding_eV": {"HSE06": -0.34}}, {"fermi_level": "the conduction band's bottom", "reaction": "Ca_Al(-1) + v_Al(-3) → Ca_Al–v_Al(-4)", "binding_eV": {"HSE06": -0.68}}], "between_neutral_defects_in_HSE06": {"binding_eV": {"HSE06": 1.47}, "with_their_carriers_in_the_crystal": []}, "further_apart_in_r2SCAN": {"charge": -4, "about": "Some pairings beyond nearest neighbours, on the nearest pair's kinds of site, each relaxed once at its spin, with no search. A negative energy means that it's bound more strongly.", "pairings": [{"sites_apart_Å": 4.37, "energy_above_the_nearest_pair_eV": {"r2SCAN": 0.28}}, {"sites_apart_Å": 4.37, "energy_above_the_nearest_pair_eV": {"r2SCAN": 0.31}}, {"sites_apart_Å": 4.37, "energy_above_the_nearest_pair_eV": {"r2SCAN": 0.36}}]}}, "stable_charges_in_HSE06": [2, 1, 0, -1, -2, -3, -4], "charge_transition_levels": [{"transition": "(+2/+1)", "above_valence_band_eV": {"HSE06": 0.69, "PBE0": 1.07, "r2SCAN": 0.12, "r2SCAN_in_the_large_cell": 0.13}, "below_conduction_band_in_HSE06_eV": 4.91}, {"transition": "(+1/0)", "above_valence_band_eV": {"HSE06": 1.38, "PBE0": 1.75, "r2SCAN": 0.9, "r2SCAN_in_the_large_cell": 0.91}, "below_conduction_band_in_HSE06_eV": 4.22}, {"transition": "(0/-1)", "above_valence_band_eV": {"HSE06": 2.09, "PBE0": 2.46, "r2SCAN": 1.28, "r2SCAN_in_the_large_cell": 1.19}, "below_conduction_band_in_HSE06_eV": 3.51}, {"transition": "(-1/-2)", "above_valence_band_eV": {"HSE06": 2.51, "PBE0": 2.89, "r2SCAN": 1.74, "r2SCAN_in_the_large_cell": 1.74}, "below_conduction_band_in_HSE06_eV": 3.08}, {"transition": "(-2/-3)", "above_valence_band_eV": {"HSE06": 2.67, "PBE0": 3.04, "r2SCAN": 2.18, "r2SCAN_in_the_large_cell": 2.16}, "below_conduction_band_in_HSE06_eV": 2.93}, {"transition": "(-3/-4)", "above_valence_band_eV": {"HSE06": 3.19, "PBE0": 3.57, "r2SCAN": 2.73, "r2SCAN_in_the_large_cell": 2.79}, "below_conduction_band_in_HSE06_eV": 2.4}], "parts_alone": {"Ca_Al": {"stable_charges_in_HSE06": [1, 0, -1], "charge_transition_levels": [{"transition": "(+1/0)", "above_valence_band_eV": {"HSE06": 0.46, "PBE0": 0.83, "r2SCAN": 0.04, "r2SCAN_in_the_large_cell": 0.06}, "below_conduction_band_in_HSE06_eV": 5.14}, {"transition": "(0/-1)", "above_valence_band_eV": {"HSE06": 1.03, "PBE0": 1.4, "r2SCAN": 0.59, "r2SCAN_in_the_large_cell": 0.57}, "below_conduction_band_in_HSE06_eV": 4.57}]}, "v_Al": {"stable_charges_in_HSE06": [1, 0, -1, -2, -3], "charge_transition_levels": [{"transition": "(+1/0)", "above_valence_band_eV": {"HSE06": 1.01, "PBE0": 1.41, "r2SCAN": 0.33, "r2SCAN_in_the_large_cell": 0.35}, "below_conduction_band_in_HSE06_eV": 4.59}, {"transition": "(0/-1)", "above_valence_band_eV": {"HSE06": 2.03, "PBE0": 2.39, "r2SCAN": 1.5, "r2SCAN_in_the_large_cell": 1.51}, "below_conduction_band_in_HSE06_eV": 3.57}, {"transition": "(-1/-2)", "above_valence_band_eV": {"HSE06": 2.4, "PBE0": 2.77, "r2SCAN": 1.94, "r2SCAN_in_the_large_cell": 1.96}, "below_conduction_band_in_HSE06_eV": 3.2}, {"transition": "(-2/-3)", "above_valence_band_eV": {"HSE06": 2.85, "PBE0": 3.22, "r2SCAN": 2.38, "r2SCAN_in_the_large_cell": 2.34}, "below_conduction_band_in_HSE06_eV": 2.75}]}}, "states": [{"method": "HSE06", "charge": 2, "stable_for_fermi_levels_eV": [0.0, 0.69], "net_spin_μB": 2, "structure": "One N lies between the sites, with 1 N at 1.25 Å and 2 Al at 2.05 Å. One N lies between the sites, with 1 N at 1.25 Å, 2 Al at 2.10 to 2.14 Å and 1 Ca at 2.50 Å. One Ca lies 0.42 Å from a 4-fold site of Al, with 5 N at 2.20 to 2.87 Å. A 4-fold site of N is empty, 2.23 Å from the N, 1.04 Å from the N and 1.48 Å from the Ca. A 4-fold site of N is empty, 1.03 Å from the N, 2.22 Å from the N and 4.39 Å from the Ca. A 4-fold site of Al is empty, 1.65 Å from the N, 1.64 Å from the N and 2.76 Å from the Ca. Its largest moments, in μB, are 0.85 on N and 0.82 on N.", "energy_eV": {"HSE06": -730.644}, "of_which_Kumagai_Oba_correction_eV": 0.727, "nearest_atoms": ["N -1.09 -0.51 -0.37", "N 0.16 -0.50 -0.36", "Ca 2.29 0.59 0.35", "Al -1.93 -2.13 0.56", "Al -1.94 -0.13 -2.19", "Al 0.99 -2.19 0.57", "Al 1.00 -0.15 -2.30", "N -0.44 2.77 -0.18", "N -0.45 0.73 2.68", "N 2.64 2.71 -0.13", "N 4.31 -0.26 -0.13", "N 2.62 0.72 2.58", "Al -3.87 0.94 0.65", "N -0.48 -3.06 -0.09"], "next_state_found": {"method": "HSE06", "higher_by_eV": {"HSE06": 0.7}, "net_spin_μB": 4, "structure": "One N lies 0.96 Å from a 4-fold site of Al, with 1 N at 1.31 Å and 1 Ca at 2.69 Å. One Ca lies 0.67 Å from a 4-fold site of Al, with 5 N at 2.29 to 2.88 Å. A 4-fold site of N is empty, 1.65 Å from the N and 1.28 Å from the Ca. Those two atoms are 2.69 Å apart. Of the host's other atoms, these have drawn together: Al–N from 3.08 to 2.14 Å. Its largest moments, in μB, are 1.34 on N, 0.80 on N, 0.76 on N and 0.34 on N."}}, {"method": "HSE06", "charge": 1, "stable_for_fermi_levels_eV": [0.69, 1.38], "net_spin_μB": 1, "structure": "One N lies between the sites, with 1 N at 1.25 Å, 2 Al at 2.09 to 2.10 Å and 1 Ca at 2.50 Å. One N lies between the sites, with 1 N at 1.25 Å and 2 Al at 2.03 to 2.04 Å. One Ca lies 0.45 Å from a 4-fold site of Al, with 5 N at 2.21 to 2.94 Å. A 4-fold site of N is empty, 1.06 Å from the N, 2.24 Å from the N and 1.45 Å from the Ca. A 4-fold site of Al is empty, 1.68 Å from the N, 1.69 Å from the N and 2.69 Å from the Ca. A 4-fold site of N is empty, 2.23 Å from the N, 1.05 Å from the N and 4.33 Å from the Ca. Its largest moments, in μB, are 0.80 on N.", "energy_eV": {"HSE06": -729.95}, "of_which_Kumagai_Oba_correction_eV": 0.173, "nearest_atoms": ["N -0.17 -0.53 -0.40", "N 1.08 -0.53 -0.39", "Ca -2.24 0.62 0.41", "N 0.42 0.75 2.52", "Al 1.92 -0.13 -2.20", "Al 1.91 -2.12 0.56", "Al -1.00 -2.18 0.58", "Al -1.00 -0.15 -2.29", "N 0.43 2.77 -0.17", "N -2.65 2.72 -0.13", "N -2.64 0.73 2.62", "Al 3.86 0.94 0.65", "N -4.29 -0.23 -0.12", "N 0.46 -3.06 -0.09"], "next_state_found": {"method": "HSE06", "higher_by_eV": {"HSE06": 0.2}, "net_spin_μB": 3, "structure": "One N lies 0.95 Å from a 4-fold site of Al, with 1 N at 1.31 Å and 1 Ca at 2.77 Å. One Ca lies 0.59 Å from a 4-fold site of Al, with 5 N at 2.20 to 2.89 Å. A 4-fold site of N is empty, 1.65 Å from the N and 1.34 Å from the Ca. Those two atoms are 2.77 Å apart. Of the host's other atoms, these have drawn together: Al–N from 3.08 to 2.17 Å. Its largest moments, in μB, are 1.35 on N, 0.79 on N and 0.33 on N."}}, {"method": "HSE06", "charge": 0, "stable_for_fermi_levels_eV": [1.38, 2.09], "net_spin_μB": 0, "structure": "One N lies between the sites, with 1 N at 1.25 Å, 2 Al at 2.08 to 2.09 Å and 1 Ca at 2.48 Å. One N lies between the sites, with 1 N at 1.25 Å and 2 Al at 2.02 to 2.03 Å. One Ca lies 0.52 Å from a 4-fold site of Al, with 4 N at 2.20 to 2.48 Å. A 4-fold site of N is empty, 1.07 Å from the N, 2.24 Å from the N and 1.43 Å from the Ca. A 4-fold site of Al is empty, 1.70 Å from the N, 1.70 Å from the N and 2.60 Å from the Ca. A 4-fold site of N is empty, 2.23 Å from the N, 1.05 Å from the N and 4.26 Å from the Ca.", "energy_eV": {"HSE06": -728.571}, "of_which_Kumagai_Oba_correction_eV": 0, "nearest_atoms": ["N -0.18 -0.55 -0.40", "N 1.06 -0.55 -0.40", "Ca -2.17 0.68 0.43", "Al 1.90 -0.12 -2.19", "N 0.39 2.66 -0.14", "Al 1.90 -2.13 0.56", "N 0.40 0.70 2.59", "Al -1.01 -2.19 0.58", "Al -1.01 -0.14 -2.28", "N -2.66 2.75 -0.13", "N -2.65 0.73 2.63", "Al 3.84 0.94 0.65", "N -4.27 -0.22 -0.11", "N 0.45 -3.08 -0.09"], "next_state_found": {"method": "HSE06", "higher_by_eV": {"HSE06": 0.23}, "net_spin_μB": 2, "structure": "One Ca lies 0.46 Å from a 4-fold site of Al, with 5 N at 2.22 to 2.93 Å. A 4-fold site of Al is empty, 2.68 Å from the Ca. Of the host's other atoms, these have drawn together: N–N from 3.11 to 1.38 Å. Of the host's other atoms, these have drawn apart: Al–N from 1.89 to 3.07 Å. Its largest moments, in μB, are 0.82 on N, 0.45 on N and 0.42 on N."}}, {"method": "HSE06", "charge": -1, "stable_for_fermi_levels_eV": [2.09, 2.51], "net_spin_μB": 1, "structure": "One N lies between the sites, with 1 N at 1.38 Å, 2 Al at 1.98 to 1.99 Å and 1 Ca at 2.40 Å. One Ca lies 0.54 Å from a 4-fold site of Al, with 5 N at 2.21 to 2.95 Å. A 4-fold site of N is empty, 1.01 Å from the N and 1.43 Å from the Ca. A 4-fold site of Al is empty, 1.63 Å from the N and 2.58 Å from the Ca. The two empty sites are 1.89 Å apart. Those two atoms are 2.40 Å apart. Of the host's other atoms, these have drawn apart: Al–N from 1.89 to 3.07 Å. Its largest moments, in μB, are 0.44 on N and 0.41 on N.", "energy_eV": {"HSE06": -726.485}, "of_which_Kumagai_Oba_correction_eV": 0.236, "nearest_atoms": ["N 0.55 -0.69 -0.47", "Ca -1.38 0.50 0.30", "N 1.93 -0.69 -0.46", "Al -0.21 -2.30 0.41", "Al -0.20 -0.37 -2.29", "N 1.15 2.50 -0.28", "N 1.16 0.53 2.52", "N -1.90 2.57 -0.27", "N -1.89 0.54 2.51", "N -3.52 -0.40 -0.24"], "next_state_found": {"method": "HSE06", "higher_by_eV": {"HSE06": 0.28}, "net_spin_μB": 3, "structure": "One Ca lies 0.30 Å from a 4-fold site of Al, with 4 N at 2.19 to 2.27 Å. A 4-fold site of Al is empty, 2.78 Å from the Ca. Of the host's other atoms, these have drawn together: Al–N from 3.08 to 2.17 Å. Its largest moments, in μB, are 0.75 on N, 0.74 on N, 0.67 on N and 0.48 on N."}}, {"method": "HSE06", "charge": -2, "stable_for_fermi_levels_eV": [2.51, 2.67], "net_spin_μB": 2, "structure": "One Ca lies 0.39 Å from a 4-fold site of Al, with 4 N at 2.20 to 2.29 Å. A 4-fold site of Al is empty, 2.68 Å from the Ca. Of the host's other atoms, these have drawn together: Al–N from 3.08 to 2.01 Å. Its largest moments, in μB, are 0.81 on N, 0.75 on N and 0.14 on N.", "energy_eV": {"HSE06": -723.971}, "of_which_Kumagai_Oba_correction_eV": 0.853, "nearest_atoms": ["Ca 0.71 0.40 -1.07", "N 0.98 0.59 1.15", "N -0.72 -2.34 0.42", "N -0.71 -0.39 3.22", "N -2.47 0.63 0.38", "N -0.97 -0.56 -2.11", "N 2.54 -0.50 -2.05", "N 0.84 2.46 -2.04"], "next_state_found": {"method": "HSE06", "higher_by_eV": {"HSE06": 0.09}, "net_spin_μB": 2, "structure": "One Ca lies 0.38 Å from a 4-fold site of Al, with 5 N at 2.16 to 2.66 Å. A 4-fold site of Al is empty, 2.72 Å from the Ca. Its largest moments, in μB, are 0.80 on N, 0.79 on N and 0.12 on N."}}, {"method": "HSE06", "charge": -3, "stable_for_fermi_levels_eV": [2.67, 3.19], "net_spin_μB": 1, "structure": "One Ca lies 0.48 Å from a 4-fold site of Al, with 4 N at 2.20 to 2.32 Å. A 4-fold site of Al is empty, 2.59 Å from the Ca. Of the host's other atoms, these have drawn together: Al–N from 3.08 to 1.96 Å. Its largest moments, in μB, are 0.76 on N.", "energy_eV": {"HSE06": -721.304}, "of_which_Kumagai_Oba_correction_eV": 1.872, "nearest_atoms": ["Ca -0.67 0.39 -1.04", "N -1.07 0.62 1.14", "N 2.36 0.60 0.38", "N 0.66 -2.37 0.38", "N 0.66 -0.39 3.21", "N 0.97 -0.57 -2.15", "N -2.55 -0.47 -2.06", "N -0.88 2.46 -2.06"], "next_state_found": {"method": "HSE06", "higher_by_eV": {"HSE06": 0.19}, "net_spin_μB": 1, "structure": "One Ca lies 0.41 Å from a 4-fold site of Al, with 5 N at 2.16 to 2.63 Å. A 4-fold site of Al is empty, 2.70 Å from the Ca. Its largest moments, in μB, are 0.80 on N."}}, {"method": "HSE06", "charge": -4, "stable_for_fermi_levels_eV": [3.19, 5.6], "net_spin_μB": 0, "structure": "One Ca lies 0.46 Å from a 4-fold site of Al, with 4 N at 2.20 to 2.31 Å. A 4-fold site of Al is empty, 2.61 Å from the Ca. Of the host's other atoms, these have drawn together: Al–N from 3.08 to 1.94 Å and N–Al from 3.08 to 2.16 Å. Of the host's other atoms, these have drawn apart: Al–N from 1.90 to 2.48 Å.", "energy_eV": {"HSE06": -718.11}, "of_which_Kumagai_Oba_correction_eV": 3.129, "nearest_atoms": ["Ca -0.67 0.39 -1.05", "N -1.07 0.62 1.11", "N 2.36 0.60 0.38", "N 0.66 -2.38 0.37", "N 0.97 -0.57 -2.15", "N -2.56 -0.48 -2.05", "N -0.88 2.46 -2.05", "N 0.66 -0.39 3.48"], "next_state_found": {"method": "HSE06", "higher_by_eV": {"HSE06": 0.35}, "net_spin_μB": 0, "structure": "One Ca lies 0.53 Å from a 4-fold site of Al, with 5 N at 2.11 to 2.55 Å. A 4-fold site of Al is empty, 2.57 Å from the Ca. Of the host's other atoms, these have drawn together: Al–N from 3.08 to 2.00 Å."}}], "search": {"charges_tried": [-6, -5, -4, -3, -2, -1, 0, 1, 2, 3, 4], "r2SCAN_relaxations_in_the_small_cell": 691, "r2SCAN_relaxations_in_the_main_cell": 104, "HSE06_relaxations": 52}, "host_crystal": {"lattice": "relaxed in r²SCAN", "primitive_cell_Å": ["3.1066 0.0000 0.0000", "-1.5533 2.6904 0.0000", "0.0000 0.0000 4.9785"], "atoms_Å": ["Al 0.0000 1.7936 0.0010", "Al 1.5533 0.8968 2.4902", "N 0.0000 1.7936 1.9008", "N 1.5533 0.8968 4.3900"], "static_permittivity_in_r2SCAN_xx_yy_zz": [7.7, 7.7, 9.1], "supercells": {"small": {"atoms": 72, "nearest_image_Å": 9.6}, "main": {"atoms": 160, "nearest_image_Å": 12.4, "matrix": [[-4, 0, 0], [1, -2, 2], [2, 5, 0]], "k_point": [0.188, 0.145, 0.25]}, "large": {"atoms": 320, "nearest_image_Å": 15.9}}}, "notes_on_the_results": {"notes_with_values_in_HSE06_unless_they_name_another_method": ["Ca_Al–v_Al(+2) is metastable: in r²SCAN the same atoms are 1.78 eV lower as another defect, which isn't counted and wasn't itself searched. There: One N lies on a 4-fold site of Al, with 3 N at 1.58 to 1.60 Å and 1 Ca at 2.78 Å. One Ca lies 0.54 Å from a 4-fold site of Al, with 5 N at 2.21 to 2.86 Å. A 4-fold site of N is empty, 2.01 Å from the N and 1.36 Å from the Ca. Those two atoms are 2.78 Å apart. Of the host's other atoms, these have drawn together: Al–N from 3.08 to 2.13 Å.", "Ca_Al–v_Al(+2) has more of the host's atoms off their sites than at -4, so its further carriers may be held by the rearranged host as much as by the defect.", "Ca_Al–v_Al(+1) is metastable: in r²SCAN the same atoms are 0.99 eV lower as another defect, which isn't counted and wasn't itself searched. There: One N lies 0.63 Å from a 4-fold site of Al, with 2 N at 1.47 to 1.48 Å and 1 Ca at 2.74 Å. One Ca lies 0.60 Å from a 4-fold site of Al, with 5 N at 2.20 to 2.86 Å. A 4-fold site of N is empty, 1.87 Å from the N and 1.34 Å from the Ca. Those two atoms are 2.74 Å apart. Of the host's other atoms, these have drawn together: Al–N from 3.08 to 2.14 Å. Its largest moments, in μB, are 0.63 on N.", "Ca_Al–v_Al(+1) has more of the host's atoms off their sites than at -4, so its further carriers may be held by the rearranged host as much as by the defect.", "Ca_Al–v_Al(0) has more of the host's atoms off their sites than at -4, so its further carriers may be held by the rearranged host as much as by the defect.", "Ca_Al–v_Al(-1) has more of the host's atoms off their sites than at -4, so its further carriers may be held by the rearranged host as much as by the defect.", "Ca_Al–v_Al(-4) has a charge correction of 3.1 eV, so its energy is less sure.", "Ca_Al–v_Al(-4) fits a point charge poorly, so its correction may be off by 0.2 eV, by a rough estimate.", "In r²SCAN, at some Fermi levels, the atoms of Ca_Al–v_Al are lower as another defect of charge +2, which isn't counted. There: One N lies on a 4-fold site of Al, with 3 N at 1.58 to 1.60 Å and 1 Ca at 2.78 Å. One Ca lies 0.54 Å from a 4-fold site of Al, with 5 N at 2.21 to 2.86 Å. A 4-fold site of N is empty, 2.01 Å from the N and 1.36 Å from the Ca. Those two atoms are 2.78 Å apart. Of the host's other atoms, these have drawn together: Al–N from 3.08 to 2.13 Å.", "Ca_Al–v_Al(+3) has a state in which atoms of the host have joined or left their sites to take the further holes, which isn't counted. It would lie under the less positive charges for a Fermi level below 0.63 eV.", "v_Al(+1) has another spin within 0.1 eV, so its spin is undecided.", "In r²SCAN, at some Fermi levels, the atoms of v_Al are lower as another defect of charge +3, which isn't counted. There: One N lies on a 4-fold site of Al, with 3 N at 1.57 to 1.58 Å. A 4-fold site of N is empty, 2.01 Å from the N. Of the host's other atoms, these have drawn together: Al–N from 3.08 to 2.26 Å."]}, "run_times": ["search of many r²SCAN relaxations, four at a time, in the small cell, 16 runs (71 to 72 atoms): 519 to 1,619 s each on 16 vCPUs (AMD EPYC).", "r²SCAN relaxation, in the main cell, 108 runs: 26 to 211 s each on 8 vCPUs (AMD EPYC, Intel Xeon).", "HSE06 band edges, in the primitive cell (4 atoms): 8 s on 32 vCPUs (AMD EPYC).", "r²SCAN band edges, in the primitive cell, 2 runs (4 atoms): 6 to 10 s each on 32 vCPUs (AMD EPYC).", "HSE06 relaxation, in the main cell, 53 runs: 5 to 15 s each on one H100.", "r²SCAN relaxation, in the large cell: 29 s on 32 vCPUs (AMD EPYC).", "r²SCAN relaxation, in the large cell, 7 runs: 5 to 8 s each on one H100.", "PBE0 relaxation, in the main cell, 8 runs: 4 to 8 s each on one H100.", "PBE0 band edges, in the primitive cell (4 atoms): 9 s on 32 vCPUs (AMD EPYC)."]}